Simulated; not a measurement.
{"formula": "ThSnCl6", "space_group": "P-31c", "property": "effective masses", "method": {"name": "r²SCAN+rVV10 without spin–orbit coupling or phonons, as the bare bands' conductivity masses, averaged over each edge's carriers at 300 K", "program": "The DFT code and BoltzTraP2 26.3.1"}, "notes": ["A carrier's mass is the harmonic mean over directions.", "The distance to the next band is the least at one k-point, among the states within 0.1 eV of the edge.", "In reality an actinide's 5f bands are much changed by spin–orbit coupling and by correlation, which are left out, so the figures for any edge that is made of them are only a rough guide.", "The remaining notes are on the crystal's structure and ground state.", "The gap of a halide in r²SCAN+rVV10 is typically 25 to 35% too narrow, by our tests.", "With spin–orbit coupling a gap in r²SCAN+rVV10 is usually too narrow, so it needn't be nearer the real one than the gap without."], "caution": "Some of these results are doubtful; see the notes after them.", "values": {"electron_mass_mₑ": 4.5, "electron_masses_by_direction_mₑ": {"in the ab plane": 5.8, "along c": 3.1}, "electron_density_of_states_mass_mₑ": 10, "effective_density_of_conduction_states_at_300_K_per_cm3": 8.2e+20, "conduction_bottom_at": "M", "distance_to_the_next_conduction_band_eV": 0.0, "hole_mass_mₑ": 0.85, "hole_masses_by_direction_mₑ": {"in the ab plane": 1.0, "along c": 0.65}, "hole_density_of_states_mass_mₑ": 0.82, "effective_density_of_valence_states_at_300_K_per_cm3": 1.8e+19, "valence_top_at": "Γ", "distance_to_the_next_valence_band_eV": 0.5}, "structure": {"cell": {"a": 6.644, "c": 12.709}, "sites": [["Th", "2c", "1/3", "2/3", 0.25], ["Sn", "2b", 0, 0, 0], ["Cl", "12i", -0.0058, 0.3444, 0.1277]], "relaxed_in": "r²SCAN+rVV10", "starting_structure": "a calculated one, made by putting other elements into a structure from the Materials Project or the Crystallography Open Database and relaxing it with the learned potential PET-OMat"}, "ground_state": {"method": "r²SCAN+rVV10", "program": "dft", "energy_above_hull_meV_per_atom": 75, "magnetic_order": "none"}, "notes_on_the_results": {"on_the_method": {"known_error": "We have no test on bands as narrow as its electrons', whose masses depend strongly on the functional, and whose real carriers often hop as small polarons."}}, "run_times": {"this_property": ["r²SCAN+rVV10 single point with band energies, 5 runs (16 atoms, 32 k-points): from 4 s (bands at 24 k-points) to 45 s (bands at 320 k-points) on 16 vCPUs, summing to 1.9 min.", "BoltzTraP2, band interpolation and Boltzmann transport (16 atoms, 14 bands, 312 irreducible k-points): 7 s on 4 vCPUs (AMD EPYC).", "Together these used 31 vCPU-minutes."]}}